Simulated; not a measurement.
{"formula": "BaV2O6·H2O", "space_group": "P2_12_12_1", "property": "the elastic constants, and the bulk, shear and Young's moduli, in a hybrid", "method": {"name": "small strains in a hybrid, starting from the crystal as relaxed in HSEsol", "program": "dft", "run_in": "HSEsol", "as_run": ["The DFT code strained the relaxed crystal in HSEsol. Its stresses are corrected for a coarse k-mesh by runs of r²SCAN."], "by_quantity": ["bulk modulus: HSEsol, Hill's mean"], "in_general": "The crystal is strained slightly along each independent direction, in the hybrid that relaxed it and its own magnetic order. Each cell's atoms are relaxed on a coarse k-mesh, and r²SCAN's change of stress on a fine one corrects for that, except in a magnetic or correlated insulator, or where a strain nearly closes r²SCAN's gap. The moduli are Hill's means at 0 K. The DFT code relaxes the crystal and each strained cell's atoms, and gives the stresses. Our own scripts combine them and fit the constants."}, "notes": ["The DFT code strained the relaxed crystal in HSEsol. Its stresses are corrected for a coarse k-mesh by runs of r²SCAN."], "values": {"bulk_modulus_in_GPa": 35, "shear_modulus_in_GPa": 18, "Young's_modulus_in_GPa": 47}, "structure": {"cell": {"a": 7.31, "b": 8.901, "c": 9.847}, "sites": [["Ba", "4a", 0.2305, 0.1095, 0.4701], ["V", "4a", 0.0246, 0.7732, 0.6775], ["V", "4a", 0.2113, 0.4999, 0.4876], ["O", "4a", 0.0058, 0.2379, 0.6624], ["O", "4a", 0.0529, 0.599, 0.5911], ["O", "4a", 0.087, 0.3848, 0.3958], ["O", "4a", 0.0952, 0.8649, 0.3426], ["O", "4a", 0.1495, 0.6029, 0.0739], ["O", "4a", 0.1719, 0.3698, 0.8841], ["O", "4a", 0.2029, 0.88, 0.6675], ["H", "4a", 0.0179, 0.8746, 0.262], ["H", "4a", 0.1534, 0.7672, 0.3378]], "relaxed_in": "HSEsol", "starting_structure": "one from the Crystallography Open Database (Avtamonova et al., Izvestiya Akademii Nauk SSSR, Neorganicheskie Materialy, 1988), to which we added H by geometry"}, "notes_on_the_results": {"notes": ["Elastic constants in GPa (atoms relaxed under strains of about 1%, x along a and y in the plane of a and b): C₁₁ = 65.6, C₁₂ = 29.6, C₁₃ = 24.2, C₂₂ = 80.1, C₂₃ = 23.0, C₃₃ = 37.2, C₄₄ = 13.6, C₅₅ = 20.9, C₆₆ = 27.4.", "A polycrystal, by Hill's mean: bulk modulus 35.0 GPa, shear modulus 18.4 GPa, Young's modulus 46.9 GPa, Poisson's ratio 0.28.", "Held at HSEsol's lattice and not its own, and with its atoms relaxed, r²SCAN gives a bulk modulus of 36.2 GPa and a shear modulus of 18.8 GPa."]}, "run_times": {"this_calculation": ["r²SCAN relaxation in a fixed cell for the elastic constants, 7 runs (48 atoms, 36 k-points): from 84 s (9 steps) to 2.1 min (8 steps) on 16 vCPUs (AMD EPYC), summing to 13 min.", "HSEsol relaxation in a fixed cell for the elastic constants, 6 runs (48 atoms, 4 k-points): from 12 min (11 steps) to 19 min (12 steps) on 16 vCPUs (AMD EPYC), summing to 89 min.", "r²SCAN single point for the elastic constants, 6 runs (48 atoms, 4 k-points): 23 to 26 s each on 4 vCPUs (AMD EPYC), summing to 2.5 min.", "r²SCAN single point for the elastic constants, 6 runs (48 atoms, 36 k-points): 20 to 31 s each on 16 vCPUs (AMD EPYC), summing to 2.3 min.", "Together these used 28 vCPU-hours."]}}